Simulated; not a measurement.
{"step": "(CH3)3CN* → CH3C(CH2)(CH3)N* + H*", "face": "Mo(111)", "about": "Part of a network of reactions for the thermal atomic layer deposition of Mo on itself. The slab was cut from the crystal at rev-vdW-DF2's lattice (a = 3.149 Å), and is 9.7 Å thick, with its lowest 50% of atoms held. In rev-vdW-DF2 its surface energy is 8% above that of the lowest face that was tried, (110). In rev-vdW-DF2's tests of this slab with Cl, CO and an adatom, a finer k-mesh than the energies' moved an energy of adsorption by up to 0.03 eV (1.5%), a wider cell (where the site was the same) by 0.010 eV (0.6%), and more held layers by 0.06 eV (3.7%), where the percentages are of those energies' mean size.", "method": "Plane-wave PAW DFT in our DFT code. rev-vdW-DF2 made the structures and vibrations, from starts that learned potentials proposed, and r²SCAN+rVV10, optB88-vdW and RPBE are single points on those structures. optB88-vdW is close kin to rev-vdW-DF2, so their agreement shows little, and RPBE has no dispersion, so it binds large fragments too weakly. A star marks what is adsorbed. Each fragment is alone in its cell on a clean face, where a film that grows is crowded and rough. Energies are electronic, with no zero-point energy unless they say so. The slab is Mo84, with its lowest 42 atoms held, in a cell of 1.20 nm² by 27.5 Å, with a dipole correction. Its k-mesh is 2×2 shifted for structures and 3×3 shifted for energies, which are extrapolated from a Gaussian smearing of 0.2 eV. Each energy had a search for lower electronic states. rev-vdW-DF2's also tested for a magnet, and the other methods have spin only where it found one. Wavenumbers are with the slab held still, so by the reduced mass the stretch of a bond to one of its atoms is too low, by up to about half where that atom is much the lighter. Reactants and products are each at their lowest found, and apart, from runs that aren't among those timed here. Atoms count as bonded within 1.22 times the sum of their covalent radii plus 0.1 Å, and hollows of different stacking aren't told apart.", "search": "The learned potential PET-MAD began 18 scans and 40 guesses with the bonds half made, and refined the lowest, which it also tried at 24 other places. Another learned potential climbed from 32 copies of the lowest tops. DFT tried 3 of the lowest paths, and a lower one may exist. Moves between sites and conformers are taken to be faster than the step. One calculator jumped between all these structures, which is the likely cause of any warning on its trajectory's energy.", "known_errors": ["Against 15 barriers of small molecules on Ru, Rh, Ir and NiAl, derived from measurements (three are those of functionals that match molecular beams, one of them RPBE), the mean absolute error was 0.41 eV (46% of the mean size) in rev-vdW-DF2, 0.50 (55%) in r²SCAN+rVV10, 0.35 (39%) in optB88-vdW and 0.16 (18%) in RPBE. On average rev-vdW-DF2 put the 7 from the gas 0.56 eV (77%) too low, the 5 splittings on the surface 0.29 eV (31%) too low and the 3 recombinations 0.28 eV (22%) too high. In rev-vdW-DF2, 29 differences between them of over 0.2 eV (0.87 on average) were 58% off, and 86% had the right sign. So rev-vdW-DF2 missed our pass mark (0.2 eV and 25%, with differences under 50% off and 85% right in sign). RPBE met it. Trends between faces are barely tested. No measured case had a halogen, a precursor or a large ligand, or was on Mo or a silicide.", "A random 162 steps were searched again on PET-MAD alone, about three times as hard and from another seed. In rev-vdW-DF2 its top was over 0.1 eV lower (about 14% of a typical barrier) in 24, and that much higher in 11. Only 10 of the lower ones were converged saddles that lead to the products, and those were at most 0.5 eV lower.", "As a test of the program alone, VASP made r²SCAN+rVV10 single points on the same structures for 1099 steps of smaller fragments without spin. Its barriers differed from our DFT code's by a mean 0.004 eV (0.6% of their mean size), and by at most 0.03."], "outcome": "The top is a saddle that was converged on DFT's forces, with a negative curvature along its mode. DFT relaxations from its two sides gave the structures before and after it. Those could stop at 0.05 eV/Å, so either may be a shelf and no true minimum.", "top_above_the_reactants_eV": {"rev-vdW-DF2": 0.64, "r²SCAN+rVV10": 0.65, "optB88-vdW": 0.73, "RPBE": 0.81, "range": "0.17 eV, 24% of their mean size (0.09 eV without RPBE)"}, "reaction_energy_eV": {"rev-vdW-DF2": -0.18, "r²SCAN+rVV10": -0.28, "optB88-vdW": -0.11, "RPBE": -0.01, "range": "0.27 eV, 186% of their mean size (0.17 eV without RPBE)", "signs": "too near zero to tell"}, "rates": {"about": "By transition-state theory, at kT/h over the highest in free energy of the top and the two sides, with no tunnelling, diffusion or count of equivalent paths. Where two fragments meet, a constant is per site, and is to be multiplied by both coverages. The adsorbate's atoms vibrate harmonically on a rigid slab, with imaginary modes and those under 50 cm⁻¹ raised to that, which understates the entropy of what is loosely bound.", "°C": [200, 300, 400], "forward": {"rev-vdW-DF2_zero_point_change_to_the_top_eV": -0.18, "rev-vdW-DF2_prefactor_over_the_top_at_300_°C_per_s": "1.7e+12", "log10_rate_constant_per_s": {"rev-vdW-DF2": [7.3, 8.2, 8.8], "r²SCAN+rVV10": [7.2, 8.1, 8.7], "optB88-vdW": [6.3, 7.4, 8.1], "RPBE": [5.5, 6.7, 7.6], "range": [1.8, 1.5, 1.2], "range_without_RPBE": [1.0, 0.8, 0.7]}}, "backward": {"rev-vdW-DF2_zero_point_change_to_the_top_eV": 0.01, "rev-vdW-DF2_prefactor_over_the_top_at_300_°C_per_s": "4.8e+12", "log10_rate_constant_per_s": {"rev-vdW-DF2": [3.8, 5.3, 6.4], "r²SCAN+rVV10": [2.6, 4.4, 5.6], "optB88-vdW": [3.5, 5.1, 6.3], "RPBE": [3.9, 5.4, 6.5], "range": [1.3, 1.0, 0.9], "range_without_RPBE": [1.2, 0.9, 0.8]}}}, "in_rev-vdW-DF2": {"apart": {"(CH3)3CN*": "N to 4 Mo", "CH3C(CH2)(CH3)N*": "C to 2 Mo; C to 1 Mo; N to 4 Mo", "H*": "H to 2 Mo"}, "along_the_path": {"before": {"eV_against_the_top_on_the_structures_mesh": -0.62, "parting_C6–H9_Å": 1.11, "bonded": "N to 4 Mo"}, "top": {"eV_against_the_top_on_the_structures_mesh": 0.0, "parting_C6–H9_Å": 1.54, "bonded": "C to 1 Mo; H to 2 Mo; N to 4 Mo"}, "after": {"eV_against_the_top_on_the_structures_mesh": -0.76, "parting_C6–H9_Å": 3.0, "bonded": "C to 2 Mo; H to 2 Mo; N to 4 Mo"}}, "at_the_top": {"bonds_to_the_slab_Å": {"C6–Mo(s)": [2.3], "H9–Mo(s)": [1.85, 2.04], "N14–Mo(s)": [2.16, 2.17, 2.26, 2.27]}, "own_bonds_Å": {"C1–C5": 1.54, "C5–C6": 1.54, "C5–C10": 1.53, "C5–N14": 1.52}, "bader_charge_e": -1.35, "bader_charges_e": {"C1": -0.03, "C5": 0.32, "C6": -0.25, "C10": -0.01, "N14": -1.22}, "work_function_eV": {"clean": 4.27, "with_it": 3.68}, "d_band_centre_of_the_bonded_atoms_when_clean_eV": -0.16, "largest_move_of_a_slab_atom_Å": 0.15, "wavenumbers_cm-1": "835i 63 144 159 206 220 292 312 352 356 395 451 497 538 580 760 771 823 888 901 959 1013 1023 1102 1168 1194 1326 1343 1357 1407 1423 1430 1452 1467 2789 2826 2836 2941 2951 2971 2982 2993", "structure_Å": "C1 0.00 0.00 2.68; H2 -0.09 0.27 3.75; H3 -1.01 0.18 2.24; H4 0.25 -1.07 2.62; C5 1.08 0.85 2.00; C6 0.62 2.33 1.98; H7 1.51 3.00 2.02; H8 -0.02 2.57 2.84; H9 -0.48 2.09 0.93; C10 2.39 0.71 2.78; H11 2.75 -0.33 2.76; H12 2.25 1.01 3.83; H13 3.18 1.38 2.38; N14 1.29 0.35 0.58; Mo(s) 0.19 3.61 0.12; Mo(s) -1.63 1.76 -0.72; Mo(s) 0.98 1.29 -1.35; Mo(s) 1.88 -1.33 -0.65; Mo(s) 3.44 0.77 -0.02; Mo(s) -0.64 -0.65 -0.02"}}, "run_times": ["a search for a fragment's poses with the learned potential PET-MAD (98 atoms): 963 s on 16 vCPUs (Intel Xeon).", "a search for a step's saddles with the learned potential PET-MAD (98 atoms): 1,014 s on 16 vCPUs (Intel Xeon).", "rev-vdW-DF2 search for a saddle and its ends in our DFT code, with the learned potential PET-MAD choosing the steps (98 atoms): 1,491 s on 16 vCPUs (Intel Xeon).", "rev-vdW-DF2 relaxation of a slab in our DFT code (84 atoms): 71 s on 16 vCPUs (Intel Xeon).", "rev-vdW-DF2 single point on a slab in our DFT code, with a search for lower electronic states, 3 runs (84 to 98 atoms): 73 to 865 s each on 16 vCPUs (AMD EPYC, Intel Xeon).", "r²SCAN+rVV10 single point on a slab in our DFT code, with a search for lower electronic states, 2 runs (84 to 98 atoms): 220 to 245 s each on 16 vCPUs (AMD EPYC).", "optB88-vdW single point on a slab in our DFT code, with a search for lower electronic states, 2 runs (84 to 98 atoms): 70 to 78 s each on 16 vCPUs (AMD EPYC).", "RPBE single point on a slab in our DFT code, with a search for lower electronic states, 2 runs (84 to 98 atoms): 80 to 101 s each on 16 vCPUs (AMD EPYC, Intel Xeon).", "searches for saddles and their ends with a learned potential, and not DFT (98 atoms): 17 s on one shared H100.", "rev-vdW-DF2 force constants of an adsorbate by finite differences in our DFT code, 3 runs (98 atoms): 579 to 2,442 s each on 16 vCPUs (AMD EPYC, Intel Xeon)."]}